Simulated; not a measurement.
{"formula": "Mg2Rh5GeP2", "space_group": "P4/mbm", "property": "optical response and colour of a metal", "method": {"name": "r²SCAN", "program": "dft", "known_error": "In our tests on 21 metals, its reflectance near 633 nm missed the measured one by 4 percentage points in the median, but by 19 to 28 in copper, TiN and AuAl₂, and in an earlier test by 38 in VN."}, "notes": ["The spectrum is that of independent particles, without local fields or spin–orbit coupling. The free electrons' damping isn't calculated, but taken as 0.1 eV. The transitions between bands are smeared by 0.1 eV, and their lifetimes, which would smooth peaks and dips, are left out.", "A reflectance is a flat surface's at normal incidence, and the colour is that of its mirror reflection in daylight. They and ε are means over polarisations. The film is free-standing and has that mean ε, and the sunlight is AM1.5G. The sphere is far smaller than the wavelength, and a value for a range is a mean over photon energy.", "The lowest plasmon is taken as the first energy at which ε₁ rises through zero with an ε₂ under 2, or under 5 if that zero is sharp. The strongest peak of energy loss can lie far higher. Over 8 eV ε₁ often grazes zero, so the plasmon can be many eV wide, and another zero could have counted. Its energy hasn't been tested against measurement."], "values": {"unscreened_plasma_energy_of_free_electrons_eV": 4.4, "least_unscreened_plasma_energy_over_polarisations_eV": 2.93, "polarisation_of_plasmon_and_onset": "along c", "lowest_plasmon_eV": 19.9, "interband_onset_eV": null, "reflectance_percent": {"450 nm": 46, "550 nm": 49, "633 nm": 53, "650 nm": 53}, "permittivity_at_633_nm": {"ε1": -0.68, "ε2": 14}, "interband_ε2": {"0.5 eV": 49, "0.75 eV": 41, "1 eV": 34, "1.25 eV": 21, "1.5 eV": 20, "2 eV": 14, "3 eV": 13, "5 eV": 8.8}, "plasmonic_quality_−ε1/ε2_at_633_nm": 0.05, "colour_CIELAB": {"L*": 76, "a*": 2, "b*": 3, "C*": 3}, "sunlight_absorbed_by_an_opaque_piece_percent": 44, "daylight_through_a_10_nm_film_percent": 31, "width_of_hyperbolic_range_eV": 0.0, "absorption_of_a_small_sphere_in_water_um2_per_um3": {"400 to 700 nm": 16, "700 to 1350 nm": 5.7}, "mean_interband_ε2_from_800_to_2500_nm": 31}, "structure": {"cell": {"a": 9.239, "c": 3.372}, "sites": [["Mg", "4g", 0.1713, 0.6713, 0], ["Rh", "2c", 0, 0.5, 0.5], ["Rh", "8j", 0.074, 0.2077, 0.5], ["Ge", "2a", 0, 0, 0], ["P", "4g", 0.3711, 0.8711, 0]], "relaxed_in": "r²SCAN", "starting_structure": "a calculated one from the Alexandria database"}, "ground_state": {"method": "r²SCAN", "program": "dft", "energy_above_hull_meV_per_atom": 54, "magnetic_order": "none"}, "notes_on_the_results": {"notes": ["The free electrons' plasma energy is 4.40 eV (2.9 across c and 6.4 along c). The plasmon is given for light polarised along c, where the crystal conducts best. That polarisation's ε₁ first rises through zero at 3.57 eV, but with an ε₂ of 9.7 that is too damped to count as a plasmon. The lowest zero that is sharp, or has little loss, is the plasmon at 19.90 eV.", "For light polarised along c, the ε₂ of the transitions between bands is already over 1 at 0.3 eV, the lowest energy that is looked at, so no onset is given. A clear window, in which it stays under 1 just above the plasmon, is looked for only where the plasmon lies under 5 eV.", "At 633 nm, by axis, ε is 5.8 + 15i across c and −14 + 14i along c. Depending on the polarisation, it reflects 44% across c and 71% along c, a contrast of 28 points by the unrounded values.", "The absorption of a small sphere of it in water has no strong, clear peak between 0.5 and 5 eV, but rises to 55 μm² per μm³ by 5 eV. The sphere's plasmon needs ε₁ near −3.5 and a small ε₂.", "From 1.20 eV to 3.15 eV, ε₁ is negative for one polarisation and positive for another, and that is the widest of several such stretches. But to count as hyperbolic it has to be larger in size than ε₂ in both, and no such range is 0.05 eV wide. Within that stretch it comes nearest at 2.16 eV, where ε is 7.1 + 15i across c and −8.2 + 11i along c."]}, "run_times": {"this_property": ["r²SCAN single point with independent-particle optics (20 atoms, 224 k-points, 112-point k-mesh for the optics, 273 bands, k·p interpolation between the k-points): 6.3 min on 4 vCPUs (Intel Xeon)."]}}